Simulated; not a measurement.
{"formula": "Zr3PdPt2In2Ga", "space_group": "Amm2", "property": "plasma frequency and Fermi velocity", "method": {"name": "r²SCAN", "program": "The DFT code and BoltzTraP2 26.3.1", "known_error": "In our tests on 28 metals, its plasma frequencies missed the measured ones by 13% in the median and were mostly too high, most of all in the magnets Fe and FeSn, at 1.7 and 2.6 times the measured."}, "notes": ["BoltzTraP2 interpolated the bands from 539 irreducible k-points. The sums over the Fermi surface are at 300 K, without spin–orbit coupling. The plasma frequency is Drude's, unscreened. All electrons are taken to have one mean free path λ, which isn't calculated. Correlations that make electrons heavier are left out."], "caution": "Some of these results are doubtful; see the notes after them.", "structure": {"cell": {"a": 3.603, "b": 12.807, "c": 7.349}, "sites": [["Zr", "2a", 0, 0, 0], ["Zr", "4d", 0, 0.1974, 0.3806], ["Pd", "2a", 0, 0, 0.5637], ["Pt", "4e", 0.5, 0.1642, 0.0941], ["In", "4e", 0.5, 0.1298, 0.7196], ["Ga", "2b", 0.5, 0, 0.3181]], "relaxed_in": "r²SCAN", "starting_structure": "a calculated one from the Open Quantum Materials Database"}, "values": {"plasma_frequency_eV": 2.84, "rms_fermi_velocity_1e5_m_per_s": 4.79, "resistivity_times_mean_free_path_1e-16_ohm_m2": 29.4, "lowest_plasma_frequency_eV": 0.84, "highest_plasma_frequency_eV": 4.77, "resistivity_times_mean_free_path_along_best_axis_1e-16_ohm_m2": 10.5, "resistivity_times_mean_free_path_along_worst_axis_1e-16_ohm_m2": 329}, "ground_state": {"method": "r²SCAN", "program": "dft", "energy_above_hull_meV_per_atom": 1, "magnetic_order": "none"}, "notes_on_the_results": {"notes": ["The plasma frequency is 4.77 eV along a, 0.88 along c and 0.84 along b, with a root mean square of 2.84. On their own k-mesh, these sums have 0.25 states per eV and atom at the Fermi level.", "The resistivity times λ is 10.5 × 10⁻¹⁶ Ω m² along a, 290 along c and 329 along b, with a harmonic mean of 29.4.", "Its free electrons move almost only along one direction. Such a metal often opens a gap by a Peierls distortion, which needs a larger cell or less symmetry than the relaxation allows."]}, "run_times": {"this_property": ["r²SCAN single point with band energies (9 atoms, 256 k-points, bands at 92 k-points): 46 s on 4 vCPUs (AMD EPYC).", "r²SCAN single point with band energies, 4 runs (9 atoms, 256 k-points): from 19 s (bands at 210 k-points) to 34 s (bands at 539 k-points) on 16 vCPUs (AMD EPYC), summing to 1.9 min.", "BoltzTraP2, band interpolation and Boltzmann transport, 3 runs (9 atoms, 6 bands): from 4 s (92 irreducible k-points) to 5 s (539 irreducible k-points) on 4 vCPUs (Intel Xeon), summing to 13 s.", "Together these used 34 vCPU-minutes."]}}